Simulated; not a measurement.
{"material": "amorphous SiO₂/largely crystalline HfO₂ with an oxide layer of Bi, at 10.9×10¹⁴ cations/cm²", "family": "thinner and thicker dipole layers between amorphous silica and largely crystalline hafnia", "design": {"dopant": "Bi", "codopant": null, "share": 50, "cations": 12}, "added_cations_1e14_per_cm2": {"Bi": 10.88}, "method": "Learned potentials made this structure. NEP89 quenched the two films, and PET-MAD relaxed them, and then, with every mass set to 25 u, melted the middle of the stack at 5000 K, held it at 3200 K for 4.5 ps, cooled it to 1400 K in 9 ps and then to 100 K, and relaxed it. r²SCAN at 500 eV (PAW, Γ point, dipole correction) then relaxed it for up to 12 steps, towards 0.12 eV/Å. Atoms tagged 0 stayed where the potentials put them, and those tagged 2 moved as one body. The undoped stacks' and crystalline oxides' values were calculated beforehand in the DFT code, with the same PAW files. A threshold shift is the vacuum step of a blank, which is the same stack with a layer of HfO₂, less this stack's. The blank's layer has as many cations as this one. What HSE06 adds to the blank is taken from a blank with eight. No cell was tested for whether bonds still join the silica to the hafnia.", "check_against_measurements": "At this dose the method failed its check. With La, Al and Y, mean shifts from the blank were 0.37 V off, where predicting no shift gives 0.29, though the three came out in the measured order. From the stack with no layer, which wasn't the check's zero, they were 0.20 V off. The measured values were interpolated or scaled from other doses, and the other elements and quantities are unchecked at this one. No measured shift was compared for Bi.", "limits": "There is no silicon channel, gate metal or fixed charge, and the layer was put at the interface by hand. The potentials have no explicit long-range electrostatics. PET-MAD's energies favour large dipoles more than r²SCAN's do, so it probably exaggerates differences between layers. The slab's free faces can set its gap. The melt's height is fixed by an assumed volume for each oxide, which the added thickness mostly repeats.", "note": "This is one small glass. Its step scatters from glass to glass by 0.6 to 1.2 V, depending on the layer, so only the mean of many is a prediction. A state's shares are as the DFT code divides it among the atoms, and another division would give other shares.", "zero_of_the_shifts": "The blank only adds HfO₂ to HfO₂, which should shift nothing, yet its vacuum step lies 0.41 ± 0.05 V from that of the stack with no layer, for an unknown cause. So the zero of these shifts is unsure by about that much, and those from the blank were mostly more negative than the measured ones.", "threshold_shift_of_all_cells_V": {"mean": -0.987, "standard_error": 0.062, "cells": 127, "mean_from_the_stack_with_no_layer": -0.577}, "r2SCAN": {"vacuum_step_hafnia_less_silica_eV": -0.621, "slab_gap_eV": 3.324, "highest_filled_state_shares": {"Si": 0.0, "O": 0.81, "Hf": 0.04, "Bi": 0.15}, "lowest_empty_state_shares": {"Si": 0.0, "O": 0.46, "Hf": 0.08, "Bi": 0.46}, "threshold_shift_V": -0.425, "largest_force_left_eV_per_angstrom": 0.085, "dopants": {"Bi": {"effective_coordination_number": 3.82, "oxygen_bond_angstrom": 2.199, "share_of_its_oxygens_on_Si": 0.39, "share_of_its_oxygens_on_Hf": 0.63}}, "Si_O_Si_bridges": 40, "oxygens_on_one_Si": 16, "O_O_bonds": 0}, "structure_from_the_learned_potentials": {"cell_angstrom": [10.5, 10.5, 31.0], "elements": "Si O O Si Si Si Si O O Si Si O Si O O O O O O Si O O Si O O O O Si O Si O Si O O O O O O Si O O O Si O Si O Si Si O Si O Si Si O O Si O O O O O O O Si O Si O O O O O O O O O Hf Hf Hf O O O Hf O Hf O Hf O Hf Hf Hf O O O Hf O O Hf Hf O O Hf Hf O O O Hf O O Hf O O Hf O O O O O Hf Hf O O Hf O O Hf O O Hf Hf O O O O O O O O O O O Hf O O O O O O Bi O O O Bi Bi Bi O Bi Bi O O O O O O Bi Bi O O Bi Bi O O O Bi Bi", "tags": "000110000011010101110110011001011111011101001111100011011110010010101010121212222212222122112112112121211122111211212122112212222111211211211122111111111111111111111111111111", "positions_angstrom": [[0.76, 0.581, 5.825], [4.452, 4.374, 7.991], [8.65, 3.185, 6.714], [6.018, 4.572, 14.329], [10.056, 3.648, 10.247], [4.683, 7.5, 6.524], [5.706, 1.906, 5.917], [0.191, 9.733, 6.531], [2.17, 0.05, 5.172], [8.631, 1.666, 6.125], [6.349, 6.661, 10.41], [4.878, 6.318, 9.883], [9.533, 9.768, 7.674], [2.08, 0.418, 13.451], [4.379, 6.017, 5.911], [5.189, 0.932, 15.205], [1.183, 1.844, 6.75], [0.236, 0.751, 11.545], [9.928, 2.13, 9.716], [9.95, 8.834, 14.746], [5.341, 3.475, 5.652], [0.972, 8.852, 12.184], [7.522, 4.158, 11.885], [3.704, 10.429, 7.427], [3.813, 7.754, 7.88], [5.261, 10.286, 11.992], [9.072, 3.91, 11.525], [9.352, 4.511, 7.318], [2.787, 3.875, 6.014], [4.023, 3.546, 12.281], [4.206, 8.718, 5.534], [9.629, 0.688, 10.346], [10.025, 10.013, 9.236], [7.019, 5.643, 11.447], [8.169, 0.389, 10.948], [9.624, 7.546, 13.79], [7.197, 1.58, 5.374], [6.303, 8.144, 11.069], [3.594, 3.401, 9.126], [4.647, 2.139, 12.846], [8.646, 0.603, 7.367], [3.81, 3.906, 10.692], [1.56, 3.396, 6.961], [2.054, 3.38, 8.506], [3.629, 7.276, 9.452], [0.985, 4.234, 10.753], [1.337, 5.813, 11.026], [5.934, 1.994, 16.219], [3.783, 8.599, 10.416], [7.62, 7.162, 7.673], [9.89, 1.242, 5.131], [4.726, 0.668, 8.457], [5.217, 9.329, 10.729], [2.586, 3.283, 13.035], [8.622, 8.436, 7.67], [0.76, 10.368, 12.761], [7.355, 6.756, 9.183], [3.956, 1.809, 9.327], [6.626, 2.972, 11.267], [9.582, 4.357, 8.914], [0.354, 4.46, 6.682], [9.993, 10.193, 13.813], [4.675, 0.869, 5.197], [4.265, 4.461, 6.366], [1.952, 5.966, 12.523], [3.661, 10.243, 5.802], [2.287, 6.468, 9.84], [8.454, 5.859, 7.089], [2.452, 6.052, 15.256], [5.608, 1.663, 7.534], [5.572, 10.135, 9.351], [6.298, 7.531, 6.786], [9.98, 6.653, 20.056], [6.545, 1.598, 25.866], [7.468, 1.552, 16.518], [5.107, 1.596, 24.341], [6.093, 1.664, 20.434], [10.362, 5.092, 24.336], [6.219, 10.345, 24.054], [8.99, 5.091, 25.805], [3.693, 6.852, 23.861], [10.357, 1.596, 24.338], [8.853, 4.865, 17.64], [5.104, 8.598, 24.346], [3.691, 10.35, 23.858], [7.692, 10.345, 25.438], [8.951, 3.336, 23.853], [0.57, 8.61, 20.354], [7.695, 6.844, 25.439], [7.696, 3.341, 25.436], [10.109, 1.63, 22.209], [1.865, 7.184, 20.897], [3.734, 8.602, 25.818], [0.975, 5.149, 20.511], [10.117, 5.127, 22.174], [8.945, 6.846, 23.854], [3.63, 10.473, 21.754], [8.602, 10.405, 21.699], [1.293, 8.597, 25.866], [7.474, 8.576, 21.84], [2.442, 6.846, 25.443], [8.65, 3.415, 21.719], [6.228, 3.345, 24.045], [10.093, 3.405, 20.166], [1.797, 5.493, 18.654], [3.566, 3.38, 21.736], [0.979, 3.344, 24.045], [6.551, 5.092, 25.866], [0.964, 1.488, 20.657], [10.012, 8.598, 22.09], [4.677, 0.158, 20.094], [2.444, 3.344, 25.44], [7.592, 5.056, 21.823], [1.921, 10.012, 20.835], [0.971, 6.846, 24.052], [4.547, 8.573, 22.095], [0.969, 10.347, 24.052], [8.58, 6.732, 21.689], [2.44, 10.347, 25.442], [8.986, 8.596, 25.809], [7.298, 0.016, 20.013], [1.28, 10.086, 17.28], [3.735, 1.597, 25.815], [3.7, 3.343, 23.857], [3.654, 6.642, 21.732], [6.22, 6.847, 24.055], [1.298, 5.094, 25.866], [10.356, 8.597, 24.338], [5.111, 5.094, 24.342], [4.572, 3.033, 19.997], [6.469, 8.374, 17.039], [7.529, 6.975, 19.784], [8.942, 10.347, 23.852], [5.127, 1.925, 17.629], [4.936, 1.643, 22.205], [6.546, 8.595, 25.869], [2.414, 1.638, 22.044], [4.817, 5.042, 22.232], [1.293, 1.6, 25.867], [7.535, 1.67, 21.96], [3.297, 1.602, 14.455], [2.029, 3.287, 20.22], [3.739, 5.095, 25.811], [8.985, 1.591, 25.811], [7.519, 3.01, 19.78], [4.847, 4.69, 13.157], [2.354, 5.022, 21.952], [1.403, 4.481, 14.344], [1.809, 1.13, 18.642], [2.507, 3.037, 15.579], [4.346, 8.442, 15.316], [6.442, 7.984, 14.982], [2.545, 7.782, 14.089], [8.995, 2.959, 18.294], [9.97, 0.048, 20.213], [9.51, 8.106, 11.722], [8.4, 10.234, 17.453], [0.118, 8.76, 18.377], [10.175, 0.595, 16.807], [6.155, 5.936, 15.153], [0.912, 8.699, 15.481], [2.824, 8.612, 17.874], [5.757, 3.43, 15.461], [3.148, 2.856, 18.257], [3.433, 6.541, 17.938], [8.7, 8.917, 15.764], [2.786, 0.315, 16.098], [4.503, 9.815, 17.041], [8.843, 6.858, 18.151], [10.377, 6.5, 10.871], [7.386, 4.148, 13.523], [4.384, 6.76, 19.857], [6.754, 1.204, 12.48], [6.057, 8.553, 20.173]]}, "structure_after_r2SCAN": {"cell_angstrom": [10.5, 10.5, 31.0], "elements": "Si O O Si Si Si Si O O Si Si O Si O O O O O O Si O O Si O O O O Si O Si O Si O O O O O O Si O O O Si O Si O Si Si O Si O Si Si O O Si O O O O O O O Si O Si O O O O O O O O O Hf Hf Hf O O O Hf O Hf O Hf O Hf Hf Hf O O O Hf O O Hf Hf O O Hf Hf O O O Hf O O Hf O O Hf O O O O O Hf Hf O O Hf O O Hf O O Hf Hf O O O O O O O O O O O Hf O O O O O O Bi O O O Bi Bi Bi O Bi Bi O O O O O O Bi Bi O O Bi Bi O O O Bi Bi", "tags": "000110000011010101110110011001011111011101001111100011011110010010101010121212222212222122112112112121211122111211212122112212222111211211211122111111111111111111111111111111", "positions_angstrom": [[0.76, 0.581, 5.825], [4.452, 4.374, 7.991], [8.65, 3.185, 6.714], [5.866, 4.538, 14.27], [9.97, 3.62, 10.254], [4.683, 7.5, 6.524], [5.706, 1.906, 5.917], [0.191, 9.733, 6.531], [2.17, 0.05, 5.172], [8.631, 1.666, 6.125], [6.323, 6.627, 10.395], [4.874, 6.286, 9.83], [9.533, 9.768, 7.674], [2.053, 0.249, 13.293], [4.379, 6.017, 5.911], [5.054, 0.892, 15.067], [1.183, 1.844, 6.75], [0.271, 0.809, 11.428], [9.7, 2.13, 9.702], [9.812, 8.722, 14.478], [5.341, 3.475, 5.652], [0.897, 8.805, 11.88], [7.457, 4.094, 11.861], [3.704, 10.429, 7.427], [3.813, 7.754, 7.88], [5.219, 10.242, 11.986], [9.036, 3.937, 11.56], [9.352, 4.511, 7.318], [2.787, 3.875, 6.014], [3.94, 3.521, 12.209], [4.206, 8.718, 5.534], [9.572, 0.672, 10.333], [10.011, 10.011, 9.225], [6.954, 5.578, 11.419], [8.173, 0.272, 11.012], [9.572, 7.434, 13.505], [7.197, 1.58, 5.374], [6.255, 8.097, 11.081], [3.595, 3.393, 9.1], [4.606, 2.129, 12.748], [8.646, 0.603, 7.367], [3.795, 3.928, 10.638], [1.56, 3.396, 6.961], [2.054, 3.38, 8.506], [3.616, 7.236, 9.426], [0.935, 4.139, 10.718], [1.293, 5.736, 10.878], [5.742, 1.962, 16.11], [3.75, 8.536, 10.42], [7.62, 7.162, 7.673], [9.89, 1.242, 5.131], [4.726, 0.668, 8.457], [5.176, 9.287, 10.724], [2.487, 3.193, 12.881], [8.622, 8.436, 7.67], [0.721, 10.279, 12.555], [7.36, 6.773, 9.191], [3.954, 1.804, 9.322], [6.659, 2.875, 11.183], [9.582, 4.357, 8.914], [0.354, 4.46, 6.682], [9.906, 10.075, 13.539], [4.675, 0.869, 5.197], [4.265, 4.461, 6.366], [1.888, 5.894, 12.377], [3.661, 10.243, 5.802], [2.293, 6.371, 9.724], [8.454, 5.859, 7.089], [2.231, 5.986, 15.066], [5.608, 1.663, 7.534], [5.538, 10.103, 9.35], [6.298, 7.531, 6.786], [9.493, 6.585, 19.633], [6.02, 1.527, 25.446], [7.292, 1.603, 16.35], [4.582, 1.526, 23.92], [5.605, 1.589, 19.908], [9.838, 5.021, 23.916], [5.695, 10.275, 23.634], [8.465, 5.02, 25.384], [3.169, 6.781, 23.441], [9.832, 1.525, 23.918], [8.194, 4.731, 17.162], [4.58, 8.527, 23.926], [3.167, 10.279, 23.438], [7.168, 10.274, 25.018], [8.427, 3.266, 23.433], [0.087, 8.523, 19.974], [7.17, 6.773, 25.019], [7.171, 3.27, 25.016], [9.583, 1.52, 21.784], [1.378, 7.117, 20.489], [3.209, 8.531, 25.398], [0.484, 5.072, 20.109], [9.613, 5.087, 21.761], [8.42, 6.776, 23.434], [3.133, 10.417, 21.328], [8.088, 10.334, 21.277], [0.768, 8.526, 25.446], [6.976, 8.472, 21.437], [1.918, 6.776, 25.023], [8.158, 3.302, 21.282], [5.704, 3.274, 23.625], [9.666, 3.345, 19.819], [1.316, 5.436, 18.238], [3.094, 3.322, 21.339], [0.454, 3.273, 23.625], [6.026, 5.022, 25.446], [0.47, 1.447, 20.251], [9.509, 8.548, 21.672], [4.13, 0.114, 19.623], [1.92, 3.273, 25.02], [7.096, 4.942, 21.376], [1.395, 9.942, 20.462], [0.447, 6.775, 23.632], [4.035, 8.514, 21.675], [0.445, 10.276, 23.632], [8.085, 6.614, 21.281], [1.916, 10.277, 25.022], [8.461, 8.526, 25.389], [6.785, -0.124, 19.592], [1.062, 10.021, 16.942], [3.211, 1.526, 25.395], [3.176, 3.272, 23.437], [3.145, 6.571, 21.34], [5.696, 6.776, 23.635], [0.774, 5.023, 25.446], [9.832, 8.526, 23.918], [4.587, 5.023, 23.922], [4.164, 3.059, 19.63], [6.317, 8.299, 16.805], [7.028, 6.854, 19.386], [8.417, 10.276, 23.432], [4.944, 1.794, 17.522], [4.433, 1.555, 21.756], [6.021, 8.525, 25.449], [1.906, 1.584, 21.623], [4.312, 4.978, 21.831], [0.768, 1.529, 25.447], [7.008, 1.586, 21.502], [3.174, 1.541, 14.279], [1.595, 3.231, 19.778], [3.214, 5.024, 25.391], [8.461, 1.52, 25.391], [7.163, 2.829, 19.3], [4.71, 4.686, 13.091], [1.848, 4.947, 21.55], [1.212, 4.411, 14.118], [1.418, 1.071, 18.316], [2.252, 2.949, 15.369], [4.147, 8.362, 15.141], [6.255, 7.988, 14.752], [2.415, 7.706, 13.876], [8.637, 2.867, 17.807], [9.439, -0.001, 19.739], [9.44, 8.029, 11.454], [8.357, 10.056, 17.289], [-0.276, 8.762, 17.963], [9.976, 0.516, 16.382], [6.065, 5.93, 15.026], [0.777, 8.623, 15.22], [2.524, 8.545, 17.592], [5.48, 3.421, 15.396], [2.76, 2.765, 17.925], [3.013, 6.422, 17.57], [8.54, 8.793, 15.465], [2.654, 0.325, 15.94], [4.287, 9.732, 16.903], [8.293, 6.703, 17.726], [10.364, 6.436, 10.627], [7.224, 4.03, 13.487], [3.931, 6.61, 19.498], [6.704, 1.163, 12.484], [5.582, 8.439, 19.784]]}, "run_times": ["melt and quench of 2 cells with the learned potential PET-MAD, 64 runs (174 atoms): 2,103 to 5,799 s each on 4 vCPUs (AMD EPYC, Intel Xeon).", "r²SCAN relaxation, 127 runs (174 atoms): 125 to 728 s each on 16 vCPUs (AMD EPYC, Intel Xeon).", "HSE06 single point, 4 runs (174 atoms): 515 to 901 s each on 16 vCPUs (AMD EPYC)."]}